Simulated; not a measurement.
{"formula": "Pt7Cu4", "space_group": "P1", "property": "electric field gradients and quadrupole couplings", "method": {"name": "r²SCAN", "program": "dft", "known_error": "These runs use's own PAW data, which differ from the ground state's."}, "notes": ["The gradients are for atoms at rest. Vzz is the tensor's principal value of largest size. A coupling is the size of eQVzz/h, for the isotope's tabulated quadrupole moment Q (Stone, IAEA, INDC(NDS)-0833, 2021). A site's number counts its element's sites in the structure's order.", "Spin–orbit coupling is left out, which can move the gradients at and beside Pt. In our tests it moved some heavy elements' by next to nothing, and Bi's in Bi₂Se₃ by over half."], "caution": "Some of these results are doubtful; see the notes after them.", "values": {"sites": {"Pt1": {"Vzz_1e21_V_per_m2": -4.33, "asymmetry": 0.69, "Vzz_axis": "at 56° to its shortest bond (to Cu)"}, "Pt2": {"Vzz_1e21_V_per_m2": -3.42, "asymmetry": 0.69, "Vzz_axis": "at 16° to its shortest bond (to Cu)"}, "Pt3": {"Vzz_1e21_V_per_m2": -3.39, "asymmetry": 0.46, "Vzz_axis": "at 35° to its shortest bond (to Pt)"}, "Pt4": {"Vzz_1e21_V_per_m2": -4.29, "asymmetry": 0.45, "Vzz_axis": "at 83° to its shortest bond (to Pt)"}, "Pt5": {"Vzz_1e21_V_per_m2": 4.41, "asymmetry": 0.79, "Vzz_axis": "at 74° to its shortest bond (to Cu)"}, "Pt6": {"Vzz_1e21_V_per_m2": 2.69, "asymmetry": 0.91, "Vzz_axis": "at 65° to its shortest bond (to Cu)"}, "Pt7": {"Vzz_1e21_V_per_m2": 3.88, "asymmetry": 0.93, "Vzz_axis": "at 62° to its shortest bond (to Cu)"}, "Cu1": {"Vzz_1e21_V_per_m2": -1.54, "asymmetry": 0.82, "isotope": "63Cu", "quadrupole_coupling_size_MHz": 8.21, "highest_NQR_line_MHz": 4.54}, "Cu2": {"Vzz_1e21_V_per_m2": 1.03, "asymmetry": 0.07, "isotope": "63Cu", "quadrupole_coupling_size_MHz": 5.49, "highest_NQR_line_MHz": 2.75}, "Cu3": {"Vzz_1e21_V_per_m2": 1.34, "asymmetry": 0.74, "isotope": "63Cu", "quadrupole_coupling_size_MHz": 7.13, "highest_NQR_line_MHz": 3.88}, "Cu4": {"Vzz_1e21_V_per_m2": -1.16, "asymmetry": 0.74, "isotope": "63Cu", "quadrupole_coupling_size_MHz": 6.15, "highest_NQR_line_MHz": 3.34}}}, "structure": {"cell": {"a": 4.693, "b": 4.689, "c": 7.184, "alpha": 96.11, "beta": 90.19, "gamma": 99.7}, "sites": [["Pt", "1a", 0, 0, 0], ["Pt", "1a", 0.0825, 0.5364, 0.1896], ["Pt", "1a", 0.1786, 0.0848, 0.3668], ["Pt", "1a", 0.3642, 0.1706, 0.7175], ["Pt", "1a", 0.4567, 0.7195, 0.903], ["Pt", "1a", 0.6303, 0.8096, 0.2833], ["Pt", "1a", 0.907, 0.4514, 0.8057], ["Cu", "1a", 0.2725, 0.628, 0.5449], ["Cu", "1a", 0.5434, 0.267, 0.0911], ["Cu", "1a", 0.7237, 0.3583, 0.4546], ["Cu", "1a", 0.8155, 0.9023, 0.6333]], "relaxed_in": "r²SCAN", "starting_structure": "a calculated one from the Alexandria database"}, "ground_state": {"method": "r²SCAN", "program": "dft", "energy_above_hull_meV_per_atom": 50, "magnetic_order": "none"}, "notes_on_the_results": {"notes": ["By Löwdin's projections in the DFT code, Pt1's d orbitals hold 9.01 electrons, and dxy + dx²−y² − (dxz + dyz)/2 − dz² is −0.06, with z along the axis of Vzz; Pt4's d orbitals hold 9.06 electrons, and dxy + dx²−y² − (dxz + dyz)/2 − dz² is −0.05, with z along the axis of Vzz; Pt5's d orbitals hold 9.04 electrons, and dxy + dx²−y² − (dxz + dyz)/2 − dz² is +0.12, with z along the axis of Vzz. These counts move charge from anions to cations, so they compare only between sites with like neighbours, and to about 0.03 electron. A positive imbalance makes Vzz more positive, but uneven p orbitals, which aren't counted, often outweigh it.", "The gradient at Pt1, Pt2, Pt3, Pt4, Pt5, Pt6 and Pt7 is what is left of large parts that cancel.", "At Cu1, Cu2, Cu3 and Cu4, a coarser mesh of k-points may change the gradient by up to a quarter, or by 0.04 × 10²¹ V/m² where it is small.", "We haven't compared a gradient at Pt1, Pt2, Pt3, Pt4, Pt5, Pt6 and Pt7 with measurement, so the known error doesn't cover it.", "Where the asymmetry is near 1, Vzz's sign and axis say little.", "The remaining notes are on the crystal's structure and ground state.", "Another structure of this formula, one from Alexandria in space group P-1, lies 16 meV per atom below the crystal."]}, "run_times": {"this_property": ["r²SCAN single point with electric field gradients (11 atoms, 1,320 k-points): 80 s on 16 vCPUs (Intel Xeon).", "r²SCAN single point with electric field gradients on a coarser k-mesh as a check (11 atoms, 560 k-points): 1.9 min on 4 vCPUs (Intel Xeon).", "r²SCAN single point (11 atoms, 560 k-points): 85 s on 16 vCPUs (Intel Xeon).", "Together these used 51 vCPU-minutes."]}}